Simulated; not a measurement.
{"formula": "TaNi2Te3", "space_group": "P2_1/m", "property": "electric field gradients and quadrupole couplings", "method": {"name": "r²SCAN+rVV10", "program": "our DFT code", "known_error": "In our tests on 74 crystals, 83 quadrupole couplings of various elements lay typically 10% from the measured ones, and within 25% four times in five, though small ones can be far off."}, "notes": ["The gradients are for atoms at rest. Vzz is the tensor's principal value of largest size. A coupling is the size of eQVzz/h, for the isotope's tabulated quadrupole moment Q (Stone, IAEA, INDC(NDS)-0833, 2021). A site's number counts its element's sites in the structure's order.", "Spin–orbit coupling is left out, which can move the gradients at and beside Ta and Te. In our tests it moved some heavy elements' by next to nothing, and Bi's in Bi₂Se₃ by over half."], "caution": "Some of these results are doubtful; see the notes after them.", "structure": {"cell": {"a": 7.618, "b": 3.699, "c": 10.232, "beta": 108.59}, "sites": [["Ni", "2e", 0.0393, 0.25, 0.4325], ["Ni", "2e", 0.5965, 0.25, 0.0918], ["Ta", "2e", 0.2092, 0.25, 0.6995], ["Te", "2e", 0.5779, 0.25, 0.8385], ["Te", "2e", 0.7222, 0.25, 0.4964], ["Te", "2e", 0.948, 0.25, 0.1682]], "relaxed_in": "r²SCAN+rVV10", "starting_structure": "a calculated one from the Materials Project"}, "values": {"sites": {"Ni1": {"Vzz_1e21_V_per_m2": 2.74, "asymmetry": 0.3, "Vzz_axis": "at 89° to its shortest bond (to Ni)", "isotope": "61Ni", "quadrupole_coupling_size_MHz": 10.7, "highest_NQR_line_MHz": 5.45}, "Ni2": {"Vzz_1e21_V_per_m2": -3.42, "asymmetry": 0.81, "Vzz_axis": "at 70° to its shortest bond (to Te)", "isotope": "61Ni", "quadrupole_coupling_size_MHz": 13.4, "highest_NQR_line_MHz": 7.4}, "Ta": {"Vzz_1e21_V_per_m2": -11.1, "asymmetry": 0.03, "isotope": "181Ta", "quadrupole_coupling_size_MHz": 852, "highest_NQR_line_MHz": 182}, "Te1": {"Vzz_1e21_V_per_m2": -24.7, "asymmetry": 0.55}, "Te2": {"Vzz_1e21_V_per_m2": -21.4, "asymmetry": 0.35}, "Te3": {"Vzz_1e21_V_per_m2": 16.0, "asymmetry": 0.55}}}, "ground_state": {"method": "r²SCAN+rVV10", "program": "our DFT code", "energy_above_hull_meV_per_atom": 2, "magnetic_order": "none"}, "notes_on_the_results": {"notes": ["By Löwdin's projections, Ni1's d orbitals hold 8.91 electrons, and dxy + dx²−y² − (dxz + dyz)/2 − dz² is +0.09, with z along the axis of Vzz; Ni2's d orbitals hold 8.92 electrons, and dxy + dx²−y² − (dxz + dyz)/2 − dz² is −0.08, with z along the axis of Vzz. These counts move charge from anions to cations, so they compare only between sites with like neighbours, and to about 0.03 electron. A positive imbalance makes Vzz more positive, but uneven p orbitals, which aren't counted, often outweigh it.", "The gradient at Ni1 and Ni2 is less sure than the known error says. In our repeats of gradients over 0.3 × 10²¹ V/m² that passed our other checks, our DFT code's and VASP's sizes differed by over a quarter at 17 of 48 sites of Ni and 12 of 44 of Ir, against 4% of all others.", "At Ta, Te1, Te2 and Te3, a coarser mesh of k-points may change the gradient by up to a quarter, or by 0.04 × 10²¹ V/m² where it is small.", "Where the asymmetry is near 1, Vzz's sign and axis say little."]}, "run_times": {"this_property": ["Our DFT code, r²SCAN+rVV10 single point with electric field gradients, 2 runs (12 atoms): 20 s (320 k-points) and 33 s (700 k-points) on 16 vCPUs (AMD EPYC).", "Our DFT code, r²SCAN+rVV10 single point (12 atoms, 320 k-points): 29 s on 16 vCPUs (AMD EPYC).", "Together these used 22 vCPU-minutes."]}}